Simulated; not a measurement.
{"formula": "C2H6O6Sr", "space_group": "P2_12_12_1", "property": "refractive index and optical absorption", "method": {"name": "r²SCAN+rVV10 by independent particles, moved to HSE06's gap, without excitons, local fields, phonons or spin–orbit coupling", "program": "dft", "known_error": "In our tests on 54 crystals with direct gaps over 1.2 eV, it missed the refractive index measured below the gap by 3% on average, while Abbe numbers were about a quarter too high, and absorption near the edge was often only half the measured."}, "notes": ["The onsets share the error of HSE06's gap. In our tests on 19 crystals other than halides to which it gave over 6 eV, HSE06 missed the measured gap, mostly an edge of absorption, by 0.65 eV on average, and was usually too narrow.", "Coordinates of k are in the reciprocal axes of the conventional cell.", "The remaining notes are on the crystal's structure and ground state.", "The gap in r²SCAN+rVV10 is typically 20 to 30% too narrow, by our tests."], "caution": "The crystal's structure or ground state is in some doubt; see the notes after the results.", "values": {"refractive_index_at_long_wavelengths": 1.54, "electronic_permittivity": 2.36, "refractive_index_at_589_nm": 1.55, "refractive_index_at_589_nm_by_polarisation": {"along a": 1.51, "along b": 1.58, "along c": 1.56}, "birefringence_at_long_wavelengths": 0.063, "birefringence_at_589_nm": 0.068, "abbe_number": 65, "onset_of_direct_absorption_at_1_per_μm_eV": 7.18, "onset_above_band_gap_eV": 0.09, "onset_of_direct_absorption_at_10_per_μm_eV": 7.39, "direct_absorption_at_589_nm_per_μm": 0, "efficiency_of_an_ideal_solar_cell_0.5_μm_thick_by_direct_absorption_percent": 0.0}, "structure": {"cell": {"a": 7.022, "b": 7.232, "c": 11.959}, "sites": [["Sr", "4a", 0.2008, 0.2438, 0.4288], ["H", "4a", 0.0179, 0.7194, 0.416], ["H", "4a", 0.0184, 0.4636, 0.9174], ["H", "4a", 0.1153, 0.0711, 0.665], ["H", "4a", 0.1123, 0.9485, 0.2623], ["H", "4a", 0.1262, 0.4694, 0.6925], ["H", "4a", 0.2089, 0.1218, 0.8338], ["C", "4a", 0.0457, 0.1528, 0.0099], ["C", "4a", 0.2168, 0.5277, 0.1862], ["O", "4a", 0.0307, 0.0892, 0.6], ["O", "4a", 0.0459, 0.9792, 0.0064], ["O", "4a", 0.1135, 0.2562, 0.9351], ["O", "4a", 0.1283, 0.4335, 0.2578], ["O", "4a", 0.1412, 0.618, 0.1084], ["O", "4a", 0.2533, 0.0243, 0.7816]], "relaxed_in": "r²SCAN+rVV10", "starting_structure": "a calculated one from the Materials Project"}, "ground_state": {"method": "r²SCAN+rVV10", "program": "dft", "energy_above_hull_meV_per_atom": 79, "magnetic_order": "none"}, "notes_on_the_results": {"notes": ["Every transition is moved up by 1.38 eV, which makes the least direct gap 7.09 eV, as in HSE06. That is also its band gap.", "The transition across r²SCAN+rVV10's least direct gap, at a point near k = (0.15, 0, 0), is forbidden or nearly so: its Kane energy 2|p|²/m is under 0.01 eV. The first transition at that point whose mean Kane energy is 1 eV or more lies 0.97 eV higher.", "The polarisations' onsets lie close together: their spread, from where one reaches 1 per μm to where all do, is 0.06 eV.", "Up to 14 eV, the mean ε₂, smoothed by 0.1 eV, has peaks of 3.3 at 8.2 eV, 1.1 at 9.3 eV and 2.4 at 11.7 eV.", "The remaining notes are on the crystal's structure and ground state.", "Learned potentials relaxed some other structures of this formula and put them higher, and DFT didn't calculate them, so one may still be lower."]}, "run_times": {"this_property": ["HSE06 single point with band energies (60 atoms, 8 k-points, bands at 6 k-points): 55 s on 16 vCPUs (AMD EPYC).", "r²SCAN+rVV10 single point with independent-particle optics (60 atoms, 36 k-points, 18-point k-mesh for the optics, 295 bands, k·p interpolation between the k-points): 54 s on 16 vCPUs (AMD EPYC).", "r²SCAN+rVV10 single point with independent-particle optics (60 atoms, 36 k-points, 1 k-point for the optics, 126 empty bands): 40 s on 16 vCPUs (AMD EPYC).", "Together these used 40 vCPU-minutes."]}}